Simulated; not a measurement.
{"formula": "CaAgBi2", "space_group": "P4/mmm", "property": "electric field gradients and quadrupole couplings", "method": {"name": "r²SCAN+rVV10", "program": "dft", "known_error": "In our tests on 74 crystals, 83 quadrupole couplings of various elements lay typically 10% from the measured ones, and within 25% four times in five, though small ones can be far off."}, "notes": ["The gradients are for atoms at rest. Vzz is the tensor's principal value of largest size. A coupling is the size of eQVzz/h, for the isotope's tabulated quadrupole moment Q (Stone, IAEA, INDC(NDS)-0833, 2021, and for Bi arXiv:2503.19488). The gradients are calculated with harder PAW data than usual, which can change the gradients at elements other than Bi by about a tenth.", "Spin–orbit coupling is left out, which can move the gradients at and beside Bi. In our tests it moved some heavy elements' by next to nothing, and Bi's in Bi₂Se₃ by over half."], "caution": "Some of these results are doubtful; see the notes after them.", "structure": {"cell": {"a": 4.885, "c": 4.434}, "sites": [["Ca", "1a", 0, 0, 0], ["Ag", "1c", 0.5, 0.5, 0], ["Bi", "2e", 0, 0.5, 0.5]], "relaxed_in": "r²SCAN+rVV10", "starting_structure": "a calculated one from the Alexandria database"}, "values": {"sites": {"Ca": {"Vzz_1e21_V_per_m2": -0.37, "asymmetry": 0.0, "isotope": "43Ca", "quadrupole_coupling_size_MHz": 0.368, "highest_NQR_line_MHz": 0.079}, "Ag": {"Vzz_1e21_V_per_m2": -1.04, "asymmetry": 0.0}, "Bi": {"Vzz_1e21_V_per_m2": 68.2, "asymmetry": 0.53, "Vzz_axis": "at right angles to c", "isotope": "209Bi", "quadrupole_coupling_size_MHz": 696, "highest_NQR_line_MHz": 113}}}, "ground_state": {"method": "r²SCAN+rVV10", "program": "dft", "energy_above_hull_meV_per_atom": 106, "magnetic_order": "none"}, "notes_on_the_results": {"notes": ["By Löwdin's projections, Bi's p orbital along the axis of Vzz holds 1.01 electrons, and the two across it 1.27 each on average. These counts move charge from anions to cations, so they compare only between sites with like neighbours, and to about 0.03 electron. In our tests such counts followed large changes of a gradient, but not always those of about 10%.", "At Ca and Ag, a coarser mesh of k-points may change the gradient by up to a quarter, or by 0.04 × 10²¹ V/m² where it is small.", "The remaining notes are on the crystal's structure and ground state.", "Another structure of this formula, one from Alexandria in space group P4/nmm, lies 62 meV per atom below the crystal."]}, "run_times": {"this_property": ["r²SCAN+rVV10 single point with electric field gradients, 2 runs (4 atoms, 800 eV cutoff): 27 s (3,718 k-points) and 60 s (9,216 k-points) on 16 vCPUs (Intel Xeon).", "r²SCAN+rVV10 single point (4 atoms, 1,960 k-points): 29 s on 4 vCPUs (Intel Xeon).", "Together these used 25 vCPU-minutes."]}}